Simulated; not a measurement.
{"formula": "Ba5Ta4O15", "space_group": "P-3m1", "property": "relaxed structure and ground state", "method": {"name": "rVV10", "program": "VASP 6.6.1", "in_general": "The crystal is relaxed with density functional theory in VASP, a plane-wave PAW code, using rVV10, a nonlocal van der Waals functional, with spin. DFT starts from a learned potential's guess (PET-MAD or PET-OMat) where that lies near the starting structure, and from the starting structure too where the guess goes far. A few collinear magnetic orders are tried wherever a moment survives, and the relaxation keeps the starting symmetry unless such an order lowers it. All this is at 0 K, for perfectly ordered crystals, without zero-point energy, spin–orbit coupling or a Hubbard U. VASP gives the energies, forces and stresses, and our own optimiser moves the atoms and the cell, with the stress corrected for the finite cutoff."}, "structure": {"cell": {"a": 5.857, "c": 11.935}, "sites": [["Ba", "1a", 0, 0, 0], ["Ba", "2d", "1/3", "2/3", 0.2125], ["Ba", "2d", "1/3", "2/3", 0.5676], ["Ta", "2c", 0, 0, 0.3148], ["Ta", "2d", "1/3", "2/3", 0.896], ["O", "3e", 0.5, 0, 0], ["O", "6i", 0.1643, 0.8357, 0.3874], ["O", "6i", 0.1683, 0.8317, 0.8086]], "relaxed_in": "rVV10", "starting_structure": "a measured one from the Crystallography Open Database", "before_relaxation": {"space_group": "P-3m1", "cell": {"a": 5.789, "c": 11.82}, "sites": [["Ba", "1a", 0, 0, 0], ["Ba", "2d", "1/3", "2/3", 0.2128], ["Ba", "2d", "1/3", "2/3", 0.5696], ["Ta", "2c", 0, 0, 0.3141], ["Ta", "2d", "1/3", "2/3", 0.8971], ["O", "3e", 0.5, 0, 0], ["O", "6i", 0.1641, 0.8359, 0.3841], ["O", "6i", 0.1679, 0.8321, 0.8078]]}}, "values": {"volume_Å3_per_atom": 14.77, "density_g_per_cm3": 7.73, "formation_energy_eV_per_atom": -3.26, "band_gap_eV": 3.02, "least_direct_gap_eV": 3.05, "magnetic_order": "none"}, "measured": ["Measured at 298 K: a = 5.789 Å and c = 11.820 Å (Hojamberdiev et al., Dalton Transactions, 2016; COD 7039792). The relaxed volume is 3.4% larger. In the measured cell, the relaxed fractional coordinates put every atom within 0.04 Å of its measured place."], "notes_on_the_results": {"notes": ["Relaxed Ba₅Ta₄O₁₅: space group P-3m1, 24 atoms in the primitive cell, 14.77 Å³ per atom, 7.73 g/cm³", "Neighbours: Ba1 and Ba2 have 12 O at 2.70 to 3.05 Å [BaO₁₂ cuboctahedron]. Ba3 has 12 O (3 at 2.75, 6 at 2.98 and 3 at 3.33 Å) [BaO₁₂ anticuboctahedron]. Ta1 has 6 O (3 at 1.88 and 3 at 2.26 Å) [TaO₆ octahedron, uneven bonds, angles 82 to 100°]. Ta2 has 6 O (3 at 1.97 and 3 at 2.10 Å) [TaO₆ octahedron, angles 88 to 95°]. O1 has 2 Ta at 2.10 Å (180° apart) and 4 Ba (2 at 2.93 and 2 at 3.05 Å). O2 has 1 Ta at 1.88 Å and 4 Ba (1 at 2.70, 1 at 2.75 and 2 at 2.98 Å). O3 has 2 Ta at 1.97 and 2.26 Å (171° apart) and 4 Ba (1 at 2.85, 2 at 2.94 and 1 at 3.33 Å). The shortest Ba–Ta distance is 3.60 Å and Ba–Ba 3.75 Å.", "Formation energy: −3.260 eV per atom, from bcc Ba (space group Im-3m), bcc Ta (space group Im-3m) and O₂ molecules.", "Magnetism: no moments survive from a start with parallel spins.", "Band gap (rVV10): 3.02 eV, indirect, from A to Γ. At their nearest, the two edges' k-points lie 0.26 Å⁻¹ apart. The least direct gap is 3.05 eV, at A."]}, "run_times": {"this_calculation": ["VASP, rVV10 single point, 2 runs (24 atoms): 2.7 min (75 k-points) and 5.0 min (18 k-points, spin-polarised, light settings) on 32 vCPUs (Intel Xeon).", "The learned potential PET-OMat, finite-difference Hessian to precondition DFT's relaxation (24 atoms): 8 s on 4 vCPUs (Intel Xeon).", "VASP, rVV10 relaxation (24 atoms, 18 k-points, 4 steps): 7.3 min on 32 vCPUs (Intel Xeon).", "VASP, rVV10 single point with band energies (24 atoms, 36 k-points, bands at 56 k-points): 3.9 min on 32 vCPUs (Intel Xeon).", "Together these used 10 vCPU-hours."]}}